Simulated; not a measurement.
{"title": "Selective deposition: binding and first reactions of BuSH [butanethiol] on Ru(0001), with a full layer of H in fcc hollows", "notation": "A star marks what is bound to the surface.", "series": [{"series": "Selective deposition: BuSH [butanethiol] on each surface", "what_changes": "the surface"}, {"series": "Selective deposition: each inhibitor on Ru(0001), with a full layer of H in fcc hollows", "what_changes": "the inhibitor"}], "method": {"slab": "The slab was cut from the bulk crystal, with 4 atomic layers. The lowest 2 are held at the bulk's places. For this record DFT relaxed all but the 32 held atoms of the slab's 80 (Ru₆₄H₁₆), in a periodic cell of 10.79 by 10.79 Å at 120° (1.01 nm²) that is 27.5 Å high.", "dft": "Plane-wave PAW DFT, with a cutoff of 510 eV (around which the plane waves fade out), a 3×3 mesh of k-points shifted from Γ by 0.5 and 0.5 of a step, Gaussian smearing of 0.2 eV and a dipole correction. Each gas is one molecule in a box, at the same cutoff. Structures were converged on r²SCAN+rVV10's own forces, to 0.03 eV/Å unless a doubt says otherwise, by our optimiser, in which a learned potential only chooses the next point. Each energy is then a single point with a search for lower electronic states, magnetic ones included. The values in optB88-vdW, rev-vdW-DF2 and RPBE are such single points on r²SCAN+rVV10's structures, and not those methods' own minima or saddles. RPBE has no dispersion term, so can put a state that dispersion binds, as it does a large adsorbed molecule, far too high.", "search_for_poses": "Poses of the whole molecule were proposed by the learned potential PET-MAD-S 1.6.0 and another learned potential, from 240 starts and by brief heating. DFT relaxed 6 of the lowest. The bound state is the lowest that stayed whole, of those and of the reactions' own starts, and a lower one may exist.", "search_for_reactions": "The sorts of reaction were chosen by rule, from the molecule's groups and the face's sites. Each was searched with the potential PET-MAD (PET-MAD-S 1.6, learned from r²SCAN without spin), with D3(BJ) added, from many docked starts at a few sites of each kind and from the lowest poses, by climbing from half-made bonds and by driving them. DFT followed the likeliest paths of the likeliest sorts, going by their tops and by how firmly their products are held. A product is its own path's, and a lower one may lie at another site. A saddle has a negative curvature in DFT, and was followed down on both sides. No barrier was searched for between the gas, the bound state and a path's own start. A lower path, or another reaction altogether, may exist.", "warnings": "The optimiser's points go through the program's interface for dynamics, which can warn of a trajectory's energy whenever the search jumps to an unrelated structure. A real change of electronic state at a given structure shows against its single point, and is then listed as a doubt.", "states": "All of these are r²SCAN+rVV10's, unless a key names another method. An atom's number is its place in the cell, and a bonded neighbour is any atom within about 1.3 times the sum of the covalent radii, which at a saddle can be a mere contact. Energies count from the surface before the step, with any arriving gas far away. An imaginary wavenumber is from DFT's curvature along a direction that the optimiser's model gave, so its size is a lower limit. Atoms' moments are Hirshfeld's. Where a molecule has no bound empty level, its LUMO is a state of its box. A d band's centre is taken from 10 eV below the Fermi level to 5 eV above. The dipole is the whole cell's, and is positive where its positive end is on top. Lists of vibrations hold the other atoms still, and so can give a smaller imaginary one. Positions are those of the molecule and the atoms that hold it, with the vacuum along +z."}, "known_errors": ["This method's transition states missed our check against measurements: r²SCAN+rVV10 put 18 of 19, mostly of small molecules on silicon and metals, lower against the gas than experiments do, and was off by 0.38 eV on average (76% of their mean size, or 3.7 decades in a rate at 250 °C), and rev-vdW-DF2 by 0.30 eV (59%). A second check judged r²SCAN+rVV10's mean errors by pass marks that we fixed beforehand. Its measurements are mostly of small molecules, and its desorptions mostly of weakly bound ones, near 200 K. The 55 free-energy barriers to desorption from metals were 22% off, mostly too high, which passes, but is no better than guessing one value for all (rev-vdW-DF2 was 30% off, mostly too low, and misses). Without Au and Ag r²SCAN+rVV10's error is 32%, which would miss. The 31 on bare oxides and graphite were 18% off, which passes (rev-vdW-DF2 was 29% off, and misses). The 20 prefactors of desorption were 1.5 decades off, mostly too high, which only just passes, but is no better than guessing one value for all. The 16 free-energy barriers to a first reaction on metals were 26% off, mostly too low, which misses (rev-vdW-DF2 was 26% off, mostly too low, and misses). The 14 free-energy barriers to a layer's decomposition on metals were 51% off, mostly too high, which misses, and is no better than guessing one value for all (rev-vdW-DF2 was 50% off, and misses). The worst was four times too high, in a perfect layer that left its fragments no free site, and 3 more layers gave no value. The 10 chances that a precursor reacts at a collision were 4.2 decades off, too high in 8, which misses, and is no better than guessing one value for all (rev-vdW-DF2 was 4.0 decades off, too high in 8, and misses). About half of those references are our estimates from the dose that saturates a face, whereas the calculation is for its best site. The 12 chances that H₂ or CH₄ reacts at a collision with a metal were 1.6 decades off, too high in 12, which passes (rev-vdW-DF2 was 1.0 decades off, too high in 10, and passes). The 43 full layers' densities were 27% off, which misses. On metals the outcome was right for 42 of 43 molecules that react on heating, and 18 of 27 that leave whole, which misses. Another 5 of its slowest cases hadn't ended. No rate was checked for a precursor of Mo, Ru or Hf, on a native oxide, or for any precursor on a layer.", "In r²SCAN+rVV10, 39 bound states moved by 0.02 eV on average (1% of the binding), and by 0.2 eV at most. The tops of 34 fastest reactions moved by 0.11 eV (11% of the barrier): four were lower by 0.1 to 0.5 eV, and three were higher, the worst by 0.8 and 1.2 eV. Once a slower reaction's top fell by 0.5 eV, which made it the fastest. Both searches share their potentials and their rules for sites, so they can miss the same path.", "Outside the rates, energies are electronic ones, extrapolated to no smearing, with no zero-point, thermal or entropy terms and no spin–orbit coupling. They hold for this slab and coverage, and the slab's size wasn't varied for this case.", "The face is one ideal slab, without steps, defects or impurities other than any that its description names, and it carries one such molecule in each cell.", "These are calculated steps on ideal slabs, and no forecast of whether or where a film grows, even where the methods agree. A rule that we built on such steps called 22 of 50 published cases of selective deposition rightly (44%), where always saying “no selectivity” gets 25."], "binding": {"value": {"quantity": "adsorption energy, which is negative where it binds. With its sign turned it's the barrier to desorption, if none lies in the way of adsorption", "eV": {"r²SCAN+rVV10": -0.65, "optB88-vdW": -0.69, "rev-vdW-DF2": -0.56, "RPBE": 0.41}, "agreement": "The slab's 3 methods with dispersion agree on the sign, and span 0.13 eV, or 20% of r²SCAN+rVV10's value. RPBE, without dispersion, has the opposite sign to r²SCAN+rVV10."}, "relaxed_poses_above_the_lowest_in_r²SCAN+rVV10_eV": "0.00, 0.00, 0.00, 0.03, 0.03, 0.03. These are the relaxations' own energies, before any search for a lower magnetic state.", "held_by": "no bond or hydrogen bond, going by distances", "shortest_distances_Å": {"its S to the face's Ru": 3.38}, "states": {"the surface alone": {"bonded_neighbours_Å": {"Ru49": "H72 1.87, H68 1.87, H69 1.87, 9 Ru at 2.62 to 2.70", "Ru61": "H68 1.87, H65 1.87, H80 1.87, 9 Ru at 2.62 to 2.70"}, "bader_charges_e": {"Ru49": 0.21, "Ru61": 0.21}, "work_function_eV": 5.07, "d_band_centres_from_the_fermi_level_eV": {"Ru49": -1.93, "Ru61": -1.93}, "dipole_e_Å": 0.05}, "the free molecule": {"bonded_neighbours_Å": {"S85": "H95 1.34, C84 1.82", "H93": "C84 1.09"}, "bader_charges_e": {"S85": 0.0, "H93": 0.01}, "homo_lumo_gap_eV": {"r²SCAN+rVV10": 5.37}}, "the bound molecule": {"bonded_neighbours_Å": {"Ru49": "H68 1.89, H69 1.89, H72 1.91, 9 Ru at 2.64 to 2.70", "Ru61": "H68 1.84, H65 1.86, H80 1.87, 9 Ru at 2.61 to 2.71", "S85": "H95 1.34, C84 1.82", "H93": "C84 1.10"}, "bader_charges_e": {"Ru49": 0.24, "Ru61": 0.2, "S85": 0.03, "H93": 0.02, "sum over the atoms from the gas": 0.07}, "work_function_eV": 4.56, "dipole_e_Å": 0.34}}, "vibrations": {"method": "r²SCAN+rVV10, harmonic, with imaginary wavenumbers written as negative", "moving_atoms": "C4H10S", "zero_point_energy_less_the_reactants_eV": 0.01, "wavenumbers_per_cm": [3090, 3078, 3075, 3038, 3018, 3006, 2996, 2988, 2980, 2664, 1495, 1486, 1481, 1470, 1459, 1397, 1377, 1328, 1321, 1298, 1240, 1218, 1133, 1073, 1065, 1034, 924, 915, 840, 779, 739, 722, 392, 322, 305, 250, 172, 156, 136, 117, 66, 65, 44, 36, 18]}, "positions_Å": "Ru49 1.35 0.78 12.38; Ru61 -1.35 0.78 12.34; C81 -1.89 4.81 16.46; C82 -1.86 3.30 16.36; C83 -0.44 2.76 16.23; C84 -0.41 1.24 16.10; S85 1.30 0.70 15.76; H86 -1.34 5.17 17.34; H87 -1.43 5.27 15.58; H88 -2.91 5.19 16.53; H89 -2.45 2.97 15.50; H90 -2.33 2.85 17.25; H91 0.03 3.21 15.34; H92 0.17 3.07 17.09; H93 -1.05 0.92 15.27; H94 -0.76 0.76 17.01; H95 1.05 -0.62 15.69"}, "reactions": [{"sort": "scission of its S–H bond", "equation": "BuSH → SBu* + H*, by S–H scission", "reacting_bonds": {"where_the_path's_search_began": "with the molecule's H brought to a RuH₃ bonded to nine Ru, and its S to a RuH₃ bonded to nine Ru", "bonds_to_break": ["S85–H95"], "pairs_that_the_search_drew_together": ["H95–Ru52", "S85–Ru49"]}, "outcome": "One saddle was found on the path.", "values": [{"quantity": "barrier, from the bound molecule to the highest saddle", "eV": {"r²SCAN+rVV10": 0.96, "optB88-vdW": 1.04, "rev-vdW-DF2": 0.92, "RPBE": 1.15}, "agreement": "The slab's 3 methods with dispersion span 0.12 eV, or 12% of r²SCAN+rVV10's value."}, {"quantity": "energy of the highest saddle, from the reactants apart", "eV": {"r²SCAN+rVV10": 0.31, "optB88-vdW": 0.35, "rev-vdW-DF2": 0.36, "RPBE": 1.56}, "agreement": "The slab's 3 methods with dispersion agree on the sign, and span 0.05 eV, or 16% of r²SCAN+rVV10's value. RPBE, without dispersion, has the same sign as r²SCAN+rVV10."}, {"quantity": "reaction energy with all the products on the surface, from the reactants apart", "eV": {"r²SCAN+rVV10": 0.13, "optB88-vdW": 0.18, "rev-vdW-DF2": 0.22, "RPBE": 1.45}, "agreement": "The slab's 3 methods with dispersion agree on the sign, and span 0.09 eV, or 69% of r²SCAN+rVV10's value. RPBE, without dispersion, has the same sign as r²SCAN+rVV10."}], "states": [{"state": "the path's start", "is": "a minimum", "energy_eV": -0.65, "lengths_Å": {"S85–H95": 1.34, "H95–Ru52": 3.86, "S85–Ru49": 3.39}, "bonded_neighbours_Å": {"Ru49": "H68 1.89, H69 1.90, H72 1.91, 9 Ru at 2.64 to 2.70", "Ru52": "H72 1.84, H71 1.87, H67 1.87, 9 Ru at 2.62 to 2.70", "S85": "H95 1.34, C84 1.82", "H95": "S85 1.34"}, "bader_charges_e": {"Ru49": 0.24, "Ru52": 0.2, "S85": 0.03, "H95": -0.03, "sum over the atoms from the gas": 0.07}, "work_function_eV": 4.56, "dipole_e_Å": 0.33}, {"state": "the saddle", "is": "a saddle", "energy_eV": 0.31, "lengths_Å": {"S85–H95": 1.86, "H95–Ru52": 1.71, "S85–Ru49": 2.47}, "imaginary_wavenumber_per_cm": 343, "bonded_neighbours_Å": {"Ru49": "H68 1.83, H69 1.84, S85 2.47, 9 Ru at 2.67 to 2.76", "Ru52": "H72 1.71, H95 1.71, H71 1.81, H67 1.81, 9 Ru at 2.67 to 2.74", "S85": "C84 1.83, Ru49 2.47", "H95": "Ru52 1.71"}, "bader_charges_e": {"Ru49": 0.27, "Ru52": 0.16, "S85": -0.21, "H95": 0.06, "sum over the atoms from the gas": -0.1}, "work_function_eV": 4.62, "dipole_e_Å": 0.3, "other_bonds_since_the_reactants": "Ru49–H72 parted"}, {"state": "the path's end", "is": "a minimum", "energy_eV": 0.13, "lengths_Å": {"S85–H95": 2.74, "H95–Ru52": 1.59, "S85–Ru49": 2.44}, "bonded_neighbours_Å": {"Ru49": "H69 1.83, H68 1.85, H72 1.85, S85 2.44, 9 Ru at 2.71 to 2.80", "Ru52": "H95 1.59, H72 1.76, H71 1.80, H67 1.81, 9 Ru at 2.69 to 2.76", "S85": "C84 1.81, Ru49 2.44", "H95": "Ru52 1.59"}, "bader_charges_e": {"Ru49": 0.31, "Ru52": 0.22, "S85": -0.21, "H95": -0.04, "sum over the atoms from the gas": -0.22}, "work_function_eV": 4.79, "dipole_e_Å": 0.2}], "vibrations_at_its_top": {"method": "r²SCAN+rVV10, harmonic, with imaginary wavenumbers written as negative", "moving_atoms": "C4H11S", "zero_point_energy_less_the_reactants_eV": -0.1, "wavenumbers_per_cm": [3093, 3080, 3066, 3041, 3021, 3010, 3003, 2994, 2986, 1496, 1489, 1480, 1466, 1436, 1397, 1377, 1368, 1324, 1311, 1292, 1226, 1218, 1117, 1097, 1078, 1062, 1056, 1012, 906, 898, 772, 735, 702, 663, 540, 400, 330, 267, 245, 193, 180, 148, 131, 105, 79, 51, 23, -338]}, "positions_Å": {"the saddle": "Ru49 1.38 0.79 12.47; Ru52 2.68 -1.55 12.47; C81 -1.65 4.12 16.70; C82 -1.39 2.63 16.52; C83 0.03 2.34 16.05; C84 0.27 0.86 15.80; S85 1.81 0.53 14.88; H86 -0.99 4.54 17.46; H87 -1.47 4.65 15.76; H88 -2.68 4.31 17.00; H89 -2.09 2.22 15.78; H90 -1.59 2.09 17.45; H91 0.21 2.91 15.12; H92 0.76 2.72 16.77; H93 -0.57 0.42 15.24; H94 0.36 0.31 16.74; H95 2.20 -1.08 14.04", "the path's end": "Ru49 1.33 0.80 12.58; Ru52 2.71 -1.58 12.43; C81 -1.57 4.81 16.55; C82 -1.53 3.29 16.38; C83 -0.15 2.79 15.98; C84 -0.12 1.29 15.76; S85 1.40 0.64 15.01; H86 -0.87 5.14 17.32; H87 -1.29 5.30 15.61; H88 -2.57 5.16 16.82; H89 -2.26 2.99 15.62; H90 -1.84 2.81 17.32; H91 0.15 3.30 15.05; H92 0.60 3.07 16.73; H93 -0.98 0.97 15.14; H94 -0.21 0.76 16.71; H95 2.68 -1.57 14.03"}}, {"sort": "scission of its C–S bond", "equation": "BuSH → SH* + C₄H₉*", "reacting_bonds": {"where_the_path's_search_began": "over one Ru atom", "bonds_to_break": ["C84–S85"], "pairs_that_the_search_drew_together": ["C84–Ru49", "S85–Ru49"]}, "outcome": "One saddle was found on the path. The product has a lower form, which a learned potential found and DFT relaxed, and the way to it wasn't calculated. The reaction energy is that form's.", "values": [{"quantity": "barrier, from the bound molecule to the highest saddle", "eV": {"r²SCAN+rVV10": 1.52, "optB88-vdW": 1.67, "rev-vdW-DF2": 1.6, "RPBE": 1.77}, "agreement": "The slab's 3 methods with dispersion span 0.15 eV, or 10% of r²SCAN+rVV10's value."}, {"quantity": "energy of the highest saddle, from the reactants apart", "eV": {"r²SCAN+rVV10": 0.87, "optB88-vdW": 0.99, "rev-vdW-DF2": 1.04, "RPBE": 2.18}, "agreement": "The slab's 3 methods with dispersion agree on the sign, and span 0.17 eV, or 20% of r²SCAN+rVV10's value. RPBE, without dispersion, has the same sign as r²SCAN+rVV10."}, {"quantity": "reaction energy with all the products on the surface, from the reactants apart", "eV": {"r²SCAN+rVV10": -0.05, "optB88-vdW": 0.1, "rev-vdW-DF2": 0.11, "RPBE": 1.5}, "agreement": "The slab's 3 methods with dispersion disagree on the sign, and span 0.16 eV, about a value near zero. RPBE, without dispersion, has the opposite sign to r²SCAN+rVV10."}], "states": [{"state": "the saddle", "is": "a saddle", "energy_eV": 0.87, "lengths_Å": {"C84–S85": 2.68, "C84–Ru49": 3.83, "S85–Ru49": 2.4}, "imaginary_wavenumber_per_cm": 99, "bonded_neighbours_Å": {"Ru49": "H69 1.76, H72 1.85, H68 1.88, S85 2.40, 9 Ru at 2.62 to 2.79", "C84": "H94 1.08, H93 1.08, C83 1.48", "S85": "H95 1.36, Ru49 2.40, Ru54 2.43"}, "bader_charges_e": {"Ru49": 0.27, "C84": -0.06, "S85": -0.16, "sum over the atoms from the gas": -0.08}, "moments_muB": {"cell": 0.82, "Ru49": 0.0, "C84": 0.53, "S85": 0.0}, "work_function_eV": 4.32, "dipole_e_Å": 0.46, "other_bonds_since_the_reactants": "Ru54–S85 and Ru61–H69 formed, and Ru54–H69 parted"}, {"state": "the settled product", "bonded_neighbours_Å": {"Ru49": "H69 1.77, H72 1.92, 9 Ru at 2.60 to 2.81, S85 2.68", "C84": "H94 1.09, H93 1.09, C83 1.52, Ru64 2.21", "S85": "H95 1.39, Ru54 2.35, Ru50 2.35, Ru49 2.68"}, "bader_charges_e": {"Ru49": 0.17, "C84": -0.11, "S85": -0.23}, "work_function_eV": 4.53, "dipole_e_Å": 0.34}]}], "other_sorts_that_were_searched": [{"sort": "scission of one of its C–H bonds", "equation": "BuSH → C₄H₉S* + H*, by C–H scission", "outcome": "The potential ranked it behind those above, so DFT didn't follow it."}], "rates": {"about": "Rates are by transition-state theory, from each named method's energies on r²SCAN+rVV10's structures, with a value for each temperature. The spread is the range of the methods' logarithms. rev-vdW-DF2 and optB88-vdW are close kin, so their agreement shows little. Gases are ideal, with their translation, rigid rotation, symmetry number and spin. Calculated vibrations are r²SCAN+rVV10's harmonic ones, of the whole molecule and of the surface's light atoms that it engages. A small imaginary one counts as real, and any under 50 cm⁻¹ is raised to that. Estimated vibrations come from a rule of ours, which turns a gas's rigid motions into soft vibrations and is fitted to calculated ones, so their prefactors are only typical ones. On 919 calculated states, most of them outside that fit, it misses the free energy's thermal part by 12% on average (about 13-fold in a rate at 280 °C), and by far more with bulky ligands, so it's shifted to match a like calculated state where there is one. Every site is taken to cover 0.2 nm², to match the calculated one, to ignore its neighbours and to trap each molecule that strikes it while it's empty. Desorption follows from that by detailed balance. “At once” marks a constant over kT/h, about 10¹³ s⁻¹, where this theory fails and no spread is given. A reaction's rate is how fast an unreacted site is converted for good, if that were its only reaction. A product can fall back until its by-product leaves, or until a further step uses it up, which is assumed to take a second. Only the time that a site spends unreacted is counted, so a rate can exceed that step's. An H atom that splits off an arriving molecule on a metal is assumed not to return. The rate includes the wait for a molecule, so it can't exceed the collisions, and methods that all reach that limit may still differ on the barrier. Tunnelling, other conformers and a weakly bound molecule's free gliding are left out, so the spread isn't the whole error. These are single steps on an ideal face, and not rates of growth.", "celsius": [150, 250, 350, 450], "gas_pressure_Pa": 10, "log10_collisions_with_a_site_per_second": [4.4, 4.4, 4.3, 4.3], "the_whole_molecule": {"vibrations": "calculated", "entropy_of_adsorption_J_per_mol_K_at_250_C_and_1_bar": -167, "desorption": {"log10_prefactor_per_second_at_250_C": 16.9, "arrhenius_activation_energy_eV_at_250_C": {"r²SCAN+rVV10": 0.55, "rev-vdW-DF2": 0.46, "optB88-vdW": 0.59}, "log10_rate_constant_per_second": {"r²SCAN+rVV10": [10.3, 11.6, 12.4, 13.0], "rev-vdW-DF2": [11.4, 12.5, "at once", "at once"], "optB88-vdW": [9.9, 11.2, 12.1, 12.7], "spread": [1.5, 1.3, null, null]}}, "log10_share_of_sites_taken_if_it_did_not_react": {"r²SCAN+rVV10": [-5.9, -7.2, -8.1, -8.7], "rev-vdW-DF2": [-7.0, -8.1, -8.8, -9.3], "optB88-vdW": [-5.4, -6.8, -7.8, -8.4], "spread": [1.6, 1.3, 1.0, 0.9]}}, "reactions": [{"equation": "BuSH → SBu* + H*, by S–H scission", "note": "By r²SCAN+rVV10 at 150 °C its H could return within a second, so its rate holds only if that H is carried off.", "vibrations": "calculated", "over_its_transition_state_from_the_bound_molecule": {"log10_prefactor_per_second_at_250_C": 12.0, "arrhenius_activation_energy_eV_at_250_C": {"r²SCAN+rVV10": 0.86, "rev-vdW-DF2": 0.82, "optB88-vdW": 0.94}, "log10_rate_constant_per_second": {"r²SCAN+rVV10": [1.7, 3.7, 5.0, 6.0], "rev-vdW-DF2": [2.3, 4.1, 5.4, 6.3], "optB88-vdW": [0.8, 3.0, 4.4, 5.5], "spread": [1.5, 1.1, 1.0, 0.8]}}, "log10_reverse_rate_constant_per_second": {"r²SCAN+rVV10": [11.3, 11.6, 11.8, 12.0], "rev-vdW-DF2": [11.8, 12.1, 12.2, 12.3], "optB88-vdW": [11.5, 11.8, 12.0, 12.2], "spread": [0.5, 0.5, 0.4, 0.3]}, "log10_chance_that_a_colliding_molecule_reacts_before_it_leaves": {"r²SCAN+rVV10": [-8.6, -7.9, -7.4, -7.0], "rev-vdW-DF2": [-9.2, -8.4, -7.8, -7.4], "optB88-vdW": [-9.0, -8.3, -7.7, -7.3], "spread": [0.6, 0.5, 0.4, 0.4]}, "log10_rate_per_site_per_second_if_it_were_the_only_reaction": {"r²SCAN+rVV10": [-4.2, -3.5, -3.1, -2.7], "rev-vdW-DF2": [-4.7, -4.0, -3.5, -3.1], "optB88-vdW": [-4.6, -3.9, -3.4, -3.0], "spread": [0.5, 0.5, 0.4, 0.4]}}, {"equation": "BuSH → SH* + C₄H₉*", "note": "By r²SCAN+rVV10 at 150 °C its product mostly falls back, so its rate rests on the assumed further step, and would be higher if that is quicker, as when its parts move apart on the metal or one of them desorbs.", "vibrations": "calculated and estimated", "over_its_transition_state_from_the_bound_molecule": {"log10_prefactor_per_second_at_250_C": 12.0, "log10_rate_constant_per_second": {"r²SCAN+rVV10": [-5.6, -2.2, 0.1, 1.7], "rev-vdW-DF2": [-6.5, -3.0, -0.6, 1.2], "optB88-vdW": [-7.4, -3.7, -1.2, 0.7], "spread": [1.8, 1.5, 1.3, 1.0]}}, "log10_rate_per_site_per_second_if_it_were_the_only_reaction": {"r²SCAN+rVV10": [-13.9, -13.9, -13.8, -13.8], "rev-vdW-DF2": [-15.8, -15.4, -15.2, -14.9], "optB88-vdW": [-15.7, -15.3, -15.1, -14.9], "spread": [1.9, 1.5, 1.4, 1.1]}}]}, "run_times": ["placing of the adsorbate's starts, by geometry alone: 5 s on 4 vCPUs (AMD EPYC).", "relaxations with a learned potential, and not DFT, 2 runs (95 atoms): 3 to 34 s each on one shared H100.", "anneals by molecular dynamics, and relaxations with a learned potential, and not DFT, 3 runs (95 atoms): 34 to 65 s each on one shared H100.", "search for poses with the learned potential PET-MAD-S 1.6.0 and D3 (95 atoms): 1,400 s on 16 vCPUs (AMD EPYC).", "r²SCAN+rVV10 relaxation, with the learned potential PET-MAD choosing the steps, 11 runs (80 to 95 atoms): 93 to 1,252 s each on 16 vCPUs (AMD EPYC, Intel Xeon).", "r²SCAN+rVV10 single point, with a search for lower electronic states, 12 runs (80 to 95 atoms): 442 to 2,278 s each on 16 vCPUs (AMD EPYC, Intel Xeon).", "r²SCAN+rVV10 relaxation of a molecule in the DFT code, with the learned potential PET-MAD choosing the steps (15 atoms): 24 s on 8 vCPUs (AMD EPYC).", "r²SCAN+rVV10 single point of a molecule in the DFT code, with a search for lower electronic states (15 atoms): 36 s on 8 vCPUs (AMD EPYC).", "search for the step's paths with the learned potential PET-MAD and D3(BJ), 3 runs (95 atoms): 1,338 to 3,776 s each on 16 vCPUs (AMD EPYC, Intel Xeon).", "r²SCAN+rVV10 search for saddles and their ends in the DFT code, with the learned potential PET-MAD choosing the steps, 3 runs (95 atoms): 2,711 to 27,773 s each on 32 vCPUs (Intel Xeon).", "rev-vdW-DF2 single point of a molecule in the DFT code, with a search for lower electronic states (15 atoms): 18 s on 8 vCPUs (AMD EPYC).", "optB88-vdW single point of a molecule in the DFT code, with a search for lower electronic states (15 atoms): 19 s on 8 vCPUs (AMD EPYC).", "RPBE single point of a molecule in the DFT code, with a search for lower electronic states (15 atoms): 11 s on 8 vCPUs (AMD EPYC).", "rev-vdW-DF2 single point, with a search for lower electronic states, 3 runs (80 to 95 atoms): 339 to 635 s each on 16 vCPUs (AMD EPYC, Intel Xeon).", "optB88-vdW single point, with a search for lower electronic states, 3 runs (80 to 95 atoms): 246 to 570 s each on 16 vCPUs (AMD EPYC, Intel Xeon).", "RPBE single point, with a search for lower electronic states, 3 runs (80 to 95 atoms): 265 to 825 s each on 16 vCPUs (AMD EPYC, Intel Xeon).", "rev-vdW-DF2 single points on 3 structures in the DFT code, with a search for lower electronic states (95 atoms): 1,268 s on 16 vCPUs (Intel Xeon).", "optB88-vdW single points on 3 structures in the DFT code, with a search for lower electronic states (95 atoms): 3,260 s on 16 vCPUs (Intel Xeon).", "RPBE single points on 3 structures in the DFT code, with a search for lower electronic states (95 atoms): 784 s on 16 vCPUs (AMD EPYC).", "r²SCAN+rVV10 single point, with a search for lower electronic states, 3 runs (95 atoms): 324 to 539 s each on 32 vCPUs (AMD EPYC, Intel Xeon).", "rev-vdW-DF2 single points on 3 structures in the DFT code, with a search for lower electronic states (95 atoms): 532 s on 32 vCPUs (AMD EPYC).", "optB88-vdW single points on 3 structures in the DFT code, with a search for lower electronic states (95 atoms): 1,626 s on 32 vCPUs (Intel Xeon).", "RPBE single points on 3 structures in the DFT code, with a search for lower electronic states (95 atoms): 1,203 s on 32 vCPUs (Intel Xeon).", "r²SCAN+rVV10 force constants by finite differences in the DFT code, 7 runs (80 to 95 atoms): 741 to 5,997 s each on 16 vCPUs (AMD EPYC, Intel Xeon).", "r²SCAN+rVV10 force constants by finite differences in the DFT code (15 atoms): 335 s on 8 vCPUs (AMD EPYC)."]}